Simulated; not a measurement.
{"formula": "MgCN2", "space_group": "I-42d", "property": "spin–orbit splittings at the band edges", "method": {"name": "r²SCAN with spin–orbit coupling", "program": "dft", "known_error": "In our tests on 11 semiconductors with no atom heavier than tellurium, r²SCAN's split-off energies were typically 5% under the measured ones (in Carrier and Wei, arXiv:cond-mat/0403409), while its gaps are usually too narrow, and its spin splittings have had only one test against measurement (Sakano et al., arXiv:1205.3005)."}, "notes": ["The bands, and so the gap, were made self-consistent with spin–orbit coupling, with no atom moved.", "Coordinates of k are in the reciprocal axes of the conventional cell.", "The remaining notes are on the crystal's structure and ground state.", "The gap in r²SCAN is typically 20 to 30% too narrow, by our tests."], "values": {"r²SCAN_gap_without_the_coupling_eV": 4.61, "r²SCAN_gap_with_the_coupling_eV": 4.61, "valence_top_at": "near k = (0.16, 0, 0.4)", "conduction_bottom_at": "Γ", "valence_spin_splitting_meV": 1, "conduction_spin_splitting_meV": 0, "conduction_spin_splitting_coefficient_α_eV_Å": "under 0.05"}, "structure": {"cell": {"a": 8.897, "c": 5.576}, "sites": [["Mg", "8d", 0.0502, 0.25, 0.125], ["C", "8d", 0.5662, 0.25, 0.125], ["N", "16e", 0.0687, 0.6939, 0.4248]], "relaxed_in": "r²SCAN", "starting_structure": "a guess, made by putting other elements into another crystal's structure, and relaxing or resizing it with learned potentials"}, "ground_state": {"method": "r²SCAN", "program": "dft", "energy_above_hull_meV_per_atom": 94, "magnetic_order": "none"}, "notes_on_the_results": {"notes": ["Without the coupling, neither edge is a threefold level that lies clear of the other bands, so no split-off energy is given.", "Spins at the valence edge: the band's two branches lie 1.3 meV apart. The edge is a valley away from the k-points at which time reversal makes them meet, so it has no linear coefficient.", "Spins at the conduction edge: the band's two branches lie within 1 meV of each other. Near Γ they have no splitting that is linear in k, or one with a coefficient under 0.05 eV Å.", "The remaining notes are on the crystal's structure and ground state.", "The crystal lies 94 meV per atom above another structure of this formula, one from the Materials Project in space group R-3m."]}, "run_times": {"this_property": ["r²SCAN+SOC single point with band energies (16 atoms, 45 k-points, with a search for the band edges over many further k-points): 28 s on 16 vCPUs (AMD EPYC)."]}}